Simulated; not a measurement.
{"formula": "BaAg2Hg2O4", "space_group": "P4/nbm", "property": "band gap under pressure", "method": {"name": "r²SCAN, from cells of slightly less and more volume with the shape and atoms relaxed, at 0 K", "program": "dft", "known_error": "In our tests of r²SCAN on nine mostly stiff crystals without moments, the gap's dE/d ln V was on average 1.0 eV from the measured one and its dE/dP 7 meV per GPa, though a soft crystal's error per GPa can be many times that."}, "notes": ["The slopes leave out spin–orbit coupling, which can change them.", "The remaining notes are on the crystal's structure and ground state.", "r²SCAN puts Cu's and Ag's filled d levels too high, so such a compound's gap is typically 0.8 to 1.5 eV too narrow, and can close."], "values": {"gap_slope_with_pressure_meV_per_GPa": -90.8, "gap_slope_with_log_volume_eV": 5.12, "least_direct_gap_slope_with_log_volume_eV": 4.15, "hydrostatic_bulk_modulus_GPa": 56.4}, "structure": {"origin_choice": 2, "cell": {"a": 6.821, "c": 7.091}, "sites": [["Ag", "4e", 0, 0, 0], ["Ba", "2b", 0.25, 0.25, 0.5], ["Hg", "4h", 0.75, 0.25, 0.2795], ["O", "8m", 0.0419, 0.9581, 0.2887]], "relaxed_in": "r²SCAN", "starting_structure": "a measured one from the Crystallography Open Database"}, "ground_state": {"method": "r²SCAN", "program": "dft", "energy_above_hull_meV_per_atom": 0, "band_gap_eV": 1.47, "band_gap_with_spin_orbit_eV": 1.39, "magnetic_order": "none"}, "notes_on_the_results": {"notes": ["With 2% less and more volume (steps of 0.02 in ln V), and the shape and atoms relaxed, the pressure changes by +1.19 and −1.06 GPa, which is a bulk modulus of 56.4 GPa. Each 1% of volume changes a by 0.43% and c by 0.14%.", "The r²SCAN gap changes by −103 meV when squeezed and by +101 meV when stretched, so dE/d ln V is 5.12 eV and dE/dP is −90.8 meV per GPa.", "The least direct gap changes by −84 meV when squeezed and by +82 meV when stretched, so its dE/d ln V is 4.15 eV and its dE/dP is −73.7 meV per GPa."]}, "run_times": {"this_property": ["r²SCAN relaxation in a fixed cell, 5 runs (18 atoms, 128 k-points): from 10 s (1 step) to 22 s (4 steps) on 16 vCPUs (AMD EPYC), summing to 75 s.", "r²SCAN single point with band energies, 3 runs (18 atoms, 36 k-points, bands at 30 k-points): 14 to 17 s each on 4 vCPUs (AMD EPYC), summing to 48 s.", "Together these used 23 vCPU-minutes."]}}